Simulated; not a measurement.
{"formula": "TlMnP3O9", "space_group": "Pnma", "property": "orbital make-up of the electronic states", "method": {"name": "r²SCAN+U (U = 1.7 eV on Mn), with Löwdin's projections of the states", "program": "our DFT code", "known_error": "In our tests on eleven compounds of Cr to Ni, VASP's U, which acts on other orbitals than our DFT code's, gave the d states 1 to 9 points more of the valence edge, in one made the lowest empty state another band's, and moved the d states' centre up by up to 0.4 eV and the anion's p down by up to 0.6 in the five where those were compared, while another choice of orbitals often changes a share by 10 to 60% of itself."}, "notes": ["Our DFT code projects the states on free atoms' orbitals, made orthogonal by Löwdin's method, and our own script averages over energy, so counts and shares are approximate.", "A shell's centre is the mean energy of the middle 80% of its filled states, over all its element's atoms, and its marks are the means around their 10% and 90% points. Its count includes its share of the bonds, so a formally empty shell has one too.", "Energies are from the valence-band top, and states are counted down to −12 eV, or −17 for Tl 6s. A shell may have gaps between its marks, so its centre is a mean and needn't be a level. Weight in a distant band can pull a mark far out, and the centre too.", "The U lowers the filled states of the shell that it acts on and raises the empty ones, so these figures depend on its size.", "The shares of the highest filled and the lowest empty state are means over any states that are degenerate with them. Those within 0.3 eV can differ, since a flatter band nearby can outweigh that state.", "The rest of the states lies in shells that aren't named, such as most elements' outer s, or in no orbital, as between the atoms. Most metals' empty p shells aren't projected on, so their neighbours' counts and shares take in part of that weight.", "These states are calculated without spin–orbit coupling, which would split Tl 6p.", "The remaining notes are on the crystal's structure and ground state.", "In our tests on oxides of divalent Mn or Ni, the gap in r²SCAN with a U was mostly too narrow, by up to 1.8 eV.", "With spin–orbit coupling a gap in r²SCAN+U is usually too narrow, so it needn't be nearer the real one than the gap without.", "r²SCAN+U can choose the wrong magnetic order, or give one to a crystal that really has none."], "caution": "Some of these results are doubtful; see the notes after them.", "values": {"filled_shells": {"Tl 6s": {"electrons_per_atom": 2.0, "centre_eV": -3.12, "lower_mark_eV": -5.6, "upper_mark_eV": -1.5}, "Tl 6p": {"electrons_per_atom": 0.4, "centre_eV": -4.22, "lower_mark_eV": -7.1, "upper_mark_eV": -1.7}, "Mn 3d": {"electrons_per_atom": 5.1, "centre_eV": -1.46, "lower_mark_eV": -4.7, "upper_mark_eV": 0.0}, "P 3p": {"electrons_per_atom": 1.1, "centre_eV": -6.94, "lower_mark_eV": -11.1, "upper_mark_eV": -3.2}, "O 2p": {"electrons_per_atom": 5.0, "centre_eV": -4.27, "lower_mark_eV": -8.5, "upper_mark_eV": -1.9}}, "shares_within_0.3_eV_of_the_valence_band_top_percent": {"Mn 3d": 67, "O 2p": 25, "P 3p": 1, "the rest": 6}, "shares_within_0.3_eV_of_the_conduction_band_bottom_percent": {"Tl 6p": 78, "O 2p": 4, "P 3p": 1, "Mn 3d": 1, "Tl 6s": 1, "the rest": 15}, "shares_of_the_highest_filled_state_percent": {"Mn 3d": 67, "O 2p": 26, "P 3p": 1, "the rest": 6}, "shares_of_the_lowest_empty_state_percent": {"Tl 6p": 76, "O 2p": 3, "P 3p": 1, "Tl 6s": 1, "the rest": 18}}, "structure": {"cell": {"a": 9.478, "b": 7.361, "c": 12.226}, "sites": [["Tl", "4c", 0.0896, 0.25, 0.0777], ["Mn", "4c", 0.4861, 0.25, 0.7176], ["P", "4c", 0.205, 0.25, 0.5447], ["P", "8d", 0.2466, 0.0472, 0.3493], ["O", "4c", 0.1031, 0.25, 0.6353], ["O", "4c", 0.2896, 0.25, 0.3117], ["O", "4c", 0.3607, 0.25, 0.5657], ["O", "8d", 0.118, 0.051, 0.8698], ["O", "8d", 0.143, 0.5265, 0.2703], ["O", "8d", 0.169, 0.0819, 0.4643]], "relaxed_in": "r²SCAN+U (U = 1.7 eV on Mn)", "starting_structure": "a calculated one from the Materials Project"}, "ground_state": {"method": "r²SCAN+U", "program": "our DFT code", "energy_above_hull_meV_per_atom": 0, "magnetic_order": "antiferromagnetic", "kind_of_order_is_decided_in_this_method": false}, "notes_on_the_results": {"notes": ["What a shell has below the lowest energy that is counted, as in the 2s bands of N, O and F, is left out, so its count can be short. That limit may run through a band here, so the marks and centres of P 3p may depend on it.", "The remaining notes are on the crystal's structure and ground state.", "The magnetic order is undecided, since the lowest states are too close to rank with confidence.", "The ground state's band edges weren't searched for again with spin–orbit coupling, so its gap with that may be too wide."]}, "run_times": {"this_property": ["Our DFT code, r²SCAN+U single point with density of states (56 atoms, 36 k-points, 240-point k-mesh for the density of states, spin-polarised): 6.5 min on 16 vCPUs (AMD EPYC)."]}}